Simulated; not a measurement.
{"formula": "Ca2AuBi", "space_group": "P4/mmm", "property": "Mössbauer parameters", "of": {"nucleus": "197Au"}, "method": {"name": "r²SCAN+rVV10", "program": "dft", "known_error": "Those of linear gold(I) were 11 to 38% too small, and those of square-planar gold(III) up to 1.9 mm/s off, most of all where the measured one is near zero."}, "notes": ["Spin–orbit coupling is left out, which can move the gradients at and beside Au and Bi. In our tests it moved some heavy elements' by next to nothing, and Bi's in Bi₂Se₃ by over half.", "The line was fitted to shifts from −1.47 to +2.45 mm/s, so one outside that range may be further off."], "values": {"sites": {"Au": {"isomer_shift_mm_per_s": null, "quadrupole_splitting_mm_per_s": -1.3, "Vzz_1e21_V_per_m2": -12.3, "asymmetry": 0, "Vzz_axis": "along c"}}}, "structure": {"cell": {"a": 5.3, "c": 3.791}, "sites": [["Ca", "2e", 0, 0.5, 0.5], ["Au", "1a", 0, 0, 0], ["Bi", "1c", 0.5, 0.5, 0]], "relaxed_in": "r²SCAN+rVV10", "starting_structure": "a calculated one from the Open Quantum Materials Database"}, "ground_state": {"method": "r²SCAN+rVV10", "program": "dft", "energy_above_hull_meV_per_atom": 113, "magnetic_order": "none"}, "notes_on_the_results": {"notes": ["The parameters are for atoms at rest. Velocities are for the γ ray of 77.3 keV. The splitting has the sign of eQVzz, for the ground level's tabulated quadrupole moment Q of +547 mb (Stone, IAEA, INDC(NDS)-0833, 2021).", "At Au the isomer shift comes out as +6.24 mm/s.", "By Löwdin's projections in the DFT code, Au's d orbitals hold 9.75 electrons, and dxy + dx²−y² − (dxz + dyz)/2 − dz² is +0.01, with z along the axis of Vzz. These counts move charge from anions to cations, so they compare only between sites with like neighbours, and to about 0.03 electron. A positive imbalance makes Vzz more positive, but uneven p orbitals, which aren't counted, often outweigh it.", "The isomer shift is against a source in Pt, from the density at the nucleus by a straight line that is fitted to the measured shifts of 12 sites. It misses those by nearly a fifth of their range, so the shift isn't given as a value.", "The remaining notes are on the crystal's structure and ground state.", "Another structure of this formula, one from our own calculations in space group P2_1/m, lies 102 meV per atom below the crystal."]}, "run_times": {"this_property": ["r²SCAN+rVV10 single point with electric field gradients (4 atoms, 9,450 k-points): 1.9 min on 4 vCPUs (Intel Xeon).", "r²SCAN+rVV10 single point with electric field gradients on a coarser k-mesh as a check (4 atoms, 3,630 k-points): 61 s on 4 vCPUs (Intel Xeon).", "r²SCAN+rVV10 single point (4 atoms, 1,944 k-points): 28 s on 4 vCPUs (Intel Xeon).", "Together these used 13 vCPU-minutes."]}}